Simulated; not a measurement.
{"property": "adsorption energy", "adsorbate": "HNMe2", "adsorbate_name": "dimethylamine", "adsorbate_formula": "C2H7N", "surface": "bare monoclinic HfO₂(-111)", "series": ["Adsorption of ammonia and the methylamines on bare monoclinic HfO₂(-111), changing the number of methyl groups", "Adsorption of the secondary amines on bare monoclinic HfO₂(-111), changing the alkyl groups", "Adsorption of HNMe2 on bare oxides, changing the oxide", "Adsorption of HNMe2 on bare HfO₂, changing its form and face", "Adsorption of HNMe2 on monoclinic HfO₂(-111), changing how the surface is ended"], "definition": "The energy of the slab with one adsorbate, less those of the relaxed clean slab and the free adsorbate, so that a negative one means binding. It has no zero-point, thermal or spin–orbit term.", "method": "Plane-wave PAW DFT, with a dipole correction and Gaussian smearing of 0.01 eV, extrapolated to none. r²SCAN+rVV10 relaxed the slabs at a cutoff of 570 eV with the Γ point. rev-vdW-DF2, RPBE-D3, HSE06-D3 and ωB97M-V are self-consistent single points on those structures, at 510 eV (570 for ωB97M-V). D3 is the dftd3 library's, with zero damping for RPBE and Becke–Johnson damping for HSE06. The free adsorbate is in a box, at Γ, relaxed from a conformer that the learned potential OrbMol chose. The DFT code's cutoffs are the middle of a smooth edge, and its single points have its search for lower electronic states. The slab's runs have no spin, and that with the adsorbate was tested for a magnetic state.", "slab": "The slab was cut from the bulk crystal, with 3 trilayers, of which the lowest is held. Its back is bare and relaxed. Its cell has 72 O and 36 Hf, and one adsorbate on one side, which is 0.76 per nm².", "search": "The learned potential PET-MAD with D3 proposed poses from 80 starts and 48 further moves. DFT took a few steps in 10 trials, and went on to relax 3. The search was for the whole molecule, and didn't look for its reactions, whose products may lie much lower. Starts were put in contact, so a barrier may lie between the gas and a structure here.", "known_errors": "Against 25 measured energies of small molecules on bare MgO, TiO₂ and ZnO, r²SCAN+rVV10 passed our check. It missed them by 0.12 eV on average (20% of their mean), always binding too strongly, and changes between like cases by 0.08 eV (23%). The other methods' errors in the energies were 9% in rev-vdW-DF2, 17% in RPBE-D3, 24% in HSE06-D3 and 19% in ωB97M-V. In 76 adsorptions of molecules on silicon and, less often, its oxide and nitride, mostly weak ones, the mean differences from our values corrected to CCSD(T) were 8% (0.05 eV) for r²SCAN+rVV10, 10% for rev-vdW-DF2, 12% for ωB97M-V, 15% for RPBE-D3 and 17% for HSE06-D3. In 70 random cases, two searches that were at least as thorough as this one differed by over 0.05 eV in five (by up to 1.2 eV, or about 50%), and in a sixth only one of them found a minimum with the molecule whole. So a lower structure is missed in a few per cent or more. In 25 cases, 1.3 to 2 times the area moved the energy by 0.02 eV on average (1%), and 0.19 at most. In 27 cases on nine crystalline faces, a slab half as thick again moved it by 0.01 eV on average (1%) and 0.08 at most, but on rutile TiO₂(110) the thickness moved it by up to 0.3 eV (12%).", "adsorption_energy_eV": {"r²SCAN+rVV10": -1.68, "rev-vdW-DF2": -1.5, "RPBE-D3": -1.46, "HSE06-D3": -1.67, "ωB97M-V": -1.74}, "agreement": "The 5 functionals agree on the sign. They span 0.28 eV, or 17% of r²SCAN+rVV10's value.", "log10_of_the_desorption_rate_per_s": {"about": "Only an estimate, which takes the binding energy for the barrier. Its prefactor of 1e16 per second is assumed, and could be off by two or three powers of ten. Each 0.1 eV of error in the energy is about another, and r²SCAN+rVV10 mostly binds too strongly, so the true rate is probably higher, and may lie outside the range. A reaction may come first.", "150 °C": {"r²SCAN+rVV10": -4, "range_over_the_functionals": [-5, -1]}, "300 °C": {"r²SCAN+rVV10": 1, "range_over_the_functionals": [1, 3]}}, "in_r²SCAN+rVV10": {"geometry": {"about": "A bond here is a distance within 0.4 Å of the sum of two covalent radii, or 0.3 Å with H.", "binding": "Its N is bonded to 1 Hf of the surface.", "bonds_to_the_surface": {"adsorbate N (which had bonds to 2 C and 1 H) to surface Hf (which had bonds to 6 O)": {"ang": [2.37], "bond_index_ICOBI": [0.36]}}, "height_of_its_lowest_N_over_the_outermost_O_ang": 1.2, "its_most_changed_bonds_free_and_adsorbed_ang": {"C–N": [[1.452, 1.474], [1.452, 1.469]], "C–H": [[1.103, 1.089], [1.103, 1.09], [1.092, 1.094], [1.09, 1.092]], "N–H": [[1.012, 1.024]]}, "angles_free_and_adsorbed_deg": {"at its bonded N": [[109.4, 109.4, 112.1], [107.9, 109.2, 110.7]]}, "largest_move_in_the_slab_but_for_H_ang": {"O": 0.12}, "shortest_distance_to_its_periodic_images_ang": 7.99}, "parts_of_the_energy_eV": {"straining_the_slab": 0.21, "straining_the_adsorbate": 0.03, "joining_the_two_in_those_shapes": -1.92}, "rVV10's_term_within_the_whole_eV": -0.32, "bader_charges_e": {"net_on_the_adsorbate's_atoms": 0.08, "at_its_closest_bonds_before_and_after": {"adsorbate N (which had bonds to 2 C and 1 H)": [-1.03, -1.12], "surface Hf (which had bonds to 6 O)": [2.69, 2.71]}}, "dipole_of_the_free_adsorbate_debye": 0.97, "shift_of_the_vacuum_level_on_adsorption_eV": -0.66, "other_relaxed_structures": [{"binding": "Its N is bonded to 1 Hf of the surface.", "closest_bonds": ["adsorbate N (which had bonds to 2 C and 1 H) to surface Hf (which had bonds to 6 O), 2.37 Å"], "energy_from_the_same_zero_eV": -1.57}], "structure": {"about": "In Å, from the slab's nearest atom, with z along the outward normal.", "cell_ang": [[11.87, 0.0, 0.0], [-4.945, 11.033, 0.0], [0.0, 0.0, 30.0]], "adsorbate": ["C -2.66 -2.67 2.08", "N -1.47 -2.65 1.20", "C -0.38 -3.43 1.78", "H -3.44 -2.05 1.65", "H -3.03 -3.69 2.15", "H -2.42 -2.30 3.08", "H -1.15 -1.68 1.10", "H 0.54 -3.24 1.22", "H -0.61 -4.50 1.73", "H -0.20 -3.15 2.82"], "nearest_atoms_of_the_slab": ["O 0.00 0.00 0.00", "Hf -2.08 -3.00 -1.06", "O -2.71 -0.84 -0.54", "O -0.05 -2.42 -1.26", "O -0.84 -4.75 -0.97", "O -3.28 -4.58 -0.43", "Hf 1.07 -4.21 -1.48", "O 2.93 -4.61 -0.56", "O -0.60 -7.28 -0.01", "Hf -1.48 0.95 -0.93", "Hf 1.13 -0.75 -1.46", "O -6.21 -3.62 0.00", "Hf -2.12 -6.42 -0.92", "Hf -4.55 -0.51 -1.46", "O -4.09 -2.53 -1.90", "O 2.98 -0.85 -0.45", "O 2.31 -2.64 -2.17"]}}, "orbital_levels_from_the_vacuum_eV": {"about": "A thin slab's edges differ from a thick crystal's, and may be those of either face. An empty level within 1.2 eV of the vacuum is left out.", "r²SCAN+rVV10": {"clean_slab_over_the_whole_zone": {"highest_filled": -6.84, "lowest_empty": -2.36}, "free_adsorbate": {"highest_filled": -5.28}, "clean_slab_on_the_mesh": {"highest_filled": -6.86, "lowest_empty": -2.3}, "with_the_adsorbate_on_the_mesh": {"highest_filled": -6.21, "lowest_empty": -1.66, "shares_of_those_on_the_adsorbate": [0.0, 0.01]}}, "HSE06": {"clean_slab_over_the_whole_zone": {"highest_filled": -7.52, "lowest_empty": -1.91}, "free_adsorbate": {"highest_filled": -6.07}, "with_the_adsorbate_on_the_mesh": {"highest_filled": -6.89, "lowest_empty": -1.28, "shares_of_those_on_the_adsorbate": [0.0, 0.13]}}}, "runs_below": "They are those on the slab with its adsorbate, and any that ran out of memory. The references' had like inputs, and are left out with their warnings. The first steps were stopped after six on purpose, which the DFT code can call a failure.", "run_times": ["search for poses with the learned potential PET-MAD-S 1.6.0 and D3 (118 atoms): 1,929 s on 16 vCPUs (AMD EPYC).", "r²SCAN+rVV10 first steps from several poses in the DFT code, 3 runs (118 atoms): 464 to 1,430 s each on 8 vCPUs (AMD EPYC, Intel Xeon).", "r²SCAN+rVV10 relaxation, 3 runs (118 atoms): 89 to 262 s each on 8 vCPUs (AMD EPYC, Intel Xeon).", "run in the DFT code that needed more memory, 2 runs: 367 s each on 8 vCPUs (AMD EPYC).", "r²SCAN+rVV10 single point, 2 runs (118 atoms): 228 to 349 s each on 16 vCPUs (AMD EPYC).", "rev-vdW-DF2 and RPBE single points (118 atoms): 91 s on 8 vCPUs (AMD EPYC).", "HSE06 single point (118 atoms): 16 s on one H200.", "ωB97M-V single point (118 atoms): 46 s on one H200."]}